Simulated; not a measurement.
{"formula": "RbPu3I8", "space_group": "R-3m", "property": "orbital make-up of the electronic states", "method": {"name": "r²SCAN+rVV10, with Löwdin's projections of the states", "program": "our DFT code", "known_error": "In our tests on 61 crystals, our DFT code and VASP agreed within 0.05 eV on a centre and 1 point on a share nine times in ten, but another choice of orbitals often changes a share by 10 to 60% of itself, and typically moves a centre by 0.1 eV, or by 0.3 for an early metal's d and 0.7 for a metal's p."}, "notes": ["Our DFT code projects the states on free atoms' orbitals, made orthogonal by Löwdin's method, and our own script averages over energy, so counts and shares are approximate.", "A shell's centre is the mean energy of the middle 80% of its filled states, over all its element's atoms, and its marks are the means around their 10% and 90% points. Its count includes its share of the bonds, so a formally empty shell has one too.", "Energies are from the Fermi level, and states are counted down to −12 eV, or −17 for Rb 4p, Pu 6d and I 5p. A shell may have gaps between its marks, so its centre is a mean and needn't be a level. Weight in a distant band can pull a mark far out, and the centre too.", "In reality the 5f states of Pu are much changed by spin–orbit coupling and by correlation, which are left out, so their figures are only a rough guide.", "Densities of states are of both spins, and are converged to about 5%, except beside narrow peaks and in dips. Those at the Fermi level are averaged over about 0.1 eV, so beside a steep edge they take in its tail.", "The empty d shell of Rb isn't projected on, though those of Ca, Sr and Ba are. So the other atoms' figures take in part of that weight, and can read up to about a fifth higher than they would beside one of those three.", "The rest of the states lies in shells that aren't named, such as most elements' outer s, or in no orbital, as between the atoms. Most metals' empty p shells aren't projected on, so their neighbours' counts and shares take in part of that weight.", "The d shell of Pu is wide enough to take in part of the neighbours' states, so its weight in the filled states and at the Fermi level can be too high.", "These states are calculated without spin–orbit coupling, which would split I 5p and Rb 4p.", "The remaining notes are on the crystal's structure and ground state.", "A partly filled 5f shell has several states in r²SCAN, and a calculation can end in one that is up to 0.1 eV per atom above the lowest, with another gap and another ranking of the magnetic orders. In our tests, r²SCAN's volumes for metals with moments on plutonium ran from 6% too small to 10% too large. In our tests, r²SCAN put plutonium's dihalides, Pu₂Cl₅ and Pu₂Br₅ 50 to 150 meV per atom below mixtures of the metal and the trihalide. That is doubtful, since a study of the phase diagram of Pu and PuCl₃ found no lower chloride (Los Alamos report LADC-5728).", "The ground state's moments on plutonium are the spins alone, without the orbital moments that spin–orbit coupling brings. The real moments on plutonium, and their order, may be quite different, and in many such metals they vanish.", "Without a U, r²SCAN+rVV10 can turn an insulating oxide or halide with moments into a metal.", "r²SCAN+rVV10 can give a metal moments that are too large, or that the real one lacks, and can choose the wrong order."], "caution": "The crystal's structure or ground state is in some doubt; see the notes after the results.", "values": {"filled_shells": {"Rb 4p": {"electrons_per_atom": 6.0, "centre_eV": -12.04, "lower_mark_eV": -12.2, "upper_mark_eV": -12.0}, "Pu 6d": {"electrons_per_atom": 1.6, "centre_eV": null, "lower_mark_eV": null, "upper_mark_eV": -3.4}, "Pu 5f": {"electrons_per_atom": 5.7, "centre_eV": -0.7, "lower_mark_eV": -1.4, "upper_mark_eV": -0.2}, "I 5p": {"electrons_per_atom": 5.3, "centre_eV": -3.9, "lower_mark_eV": -4.8, "upper_mark_eV": -3.1}}, "states_at_the_fermi_level_per_eV_per_atom": 1.15, "mean_states_per_eV_per_atom_in_ranges_from_the_fermi_level": {"−1.5 to 0 eV": 0.94, "−0.3 to 0 eV": 0.59, "0 to 0.3 eV": 0.28, "0 to 1.5 eV": 0.37}, "shares_at_the_fermi_level_percent": {"Pu 5f": 94, "I 5p": 3, "Pu 6d": 2, "the rest": 1}, "states_at_the_fermi_level_per_eV_per_atom_of_its_element": {"Pu 6d": 0.094, "Pu 5f": 4.33, "I 5p": 0.051}}, "structure": {"cell": {"a": 9.541, "c": 20.666}, "sites": [["Rb", "3a", 0, 0, 0], ["Pu", "9e", 0.5, 0, 0], ["I", "6c", 0, 0, 0.2479], ["I", "18h", 0.1524, 0.8476, 0.581]], "relaxed_in": "r²SCAN+rVV10", "starting_structure": "a calculated one from the Alexandria database"}, "ground_state": {"method": "r²SCAN+rVV10", "program": "our DFT code", "energy_above_hull_meV_per_atom": 43, "magnetic_order": "ferromagnetic", "kind_of_order_is_decided_in_this_method": false}, "notes_on_the_results": {"notes": ["Part of Pu 6d lies far down, among the s bands, which pull its lower mark down to −14.0 eV, and can pull its centre too, which comes out at −5.76 eV, so neither is given as a value.", "Within 1.5 eV of the Fermi level the density of states, per eV and atom and averaged over about 0.1 eV, is highest (2.46) at −0.35 eV. It stays above half of that from −0.47 to −0.28 eV. Unaveraged, it is under 0.002, as in a gap or a very light band, from about −2.72 to −1.17 eV.", "The remaining notes are on the crystal's structure and ground state.", "The magnetic order is undecided, since the lowest states are too close to rank with confidence.", "The ground state's Fermi level lies less than 0.1 eV below a gap of about 0.4 eV, with 1 hole between them for every 12 atoms. DFT can miss strong correlation in the 5f bands of plutonium, so the real states at the Fermi level may be quite different."]}, "run_times": {"this_property": ["Our DFT code, r²SCAN+rVV10 single point with density of states (12 atoms, 5×5×5 k-mesh, 9×9×9 k-mesh for the density of states, spin-polarised): 3.8 min on 16 vCPUs (Intel Xeon)."]}}